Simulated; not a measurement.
{"formula": "Ag2HgGeSe2S2", "space_group": "Fmm2", "property": "piezoelectric response", "method": {"name": "r²SCAN+rVV10, from the Berry phases and stresses of strained cells, the Born charges and the vibrations at Γ, at 0 K, with the response to a field in r²SCAN", "program": "dft", "known_error": "In our tests of r²SCAN on three crystals like wurtzite, d₃₃ was 2 to 20% from the measured one, and a soft crystal's coefficients, or those whose electrons' and atoms' parts largely cancel, can be much further off."}, "notes": ["The values leave out spin–orbit coupling.", "The remaining notes are on the crystal's structure and ground state.", "The ground state's two gaps alone don't show whether spin–orbit coupling has inverted the bands.", "r²SCAN+rVV10 puts Cu's and Ag's filled d levels too high, so such a compound's gap is typically 0.6 to 1.1 eV too narrow, and can close."], "caution": "Some of these results are doubtful; see the notes after them.", "values": {"largest_longitudinal_e_C_per_m2": null, "largest_longitudinal_d_pC_per_N": null, "largest_shear_d_pC_per_N": null, "size_of_hydrostatic_d_pC_per_N": null, "largest_longitudinal_g_mV_m_per_N": null, "largest_thickness_coupling_k2_percent": null, "largest_shear_thickness_coupling_k2_percent": null, "largest_clamped_film_e31f_C_per_m2": null, "largest_harvesting_figure_GPa": null, "e_C_per_m2": null, "d_pC_per_N": null}, "structure": {"cell": {"a": 8.003, "b": 8.258, "c": 11.81}, "sites": [["Ag", "8b", 0.25, 0.25, 0], ["Hg", "4a", 0, 0, 0.2383], ["Ge", "4a", 0, 0, 0.7311], ["Se", "8c", 0, 0.2259, 0.855], ["S", "8d", 0.2241, 0, 0.6176]], "relaxed_in": "r²SCAN+rVV10", "starting_structure": "a calculated one from the Open Quantum Materials Database"}, "ground_state": {"method": "r²SCAN+rVV10", "program": "dft", "energy_above_hull_meV_per_atom": 28, "magnetic_order": "none"}, "notes_on_the_results": {"notes": ["No reliable coefficients were found. The lowest vibration at Γ has a frequency of 8i cm⁻¹, which is within its error of zero, so the calculation can't tell whether the crystal would distort. That vibration's kinetic energy is 49% Hg, 34% Ag and 10% Se.", "Its numbers would have been too unsure to count in any case. In r²SCAN+rVV10 the least direct gap is only 0.20 eV, which is too small for us to rely on the response to a field."]}, "run_times": {"this_property": ["r²SCAN+rVV10 finite-difference Γ-point phonons with their ground state, 2 runs (8 atoms): 2.0 min (200 k-points) and 12 min (768 k-points) on 16 vCPUs.", "r²SCAN DFPT permittivity and Born charges with their ground state (8 atoms, 200 k-points, further k-points of its own for the field's response): 63 s on 16 vCPUs (AMD EPYC).", "Together these used 4.1 vCPU-hours."]}}